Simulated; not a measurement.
{"fragment": "CHNC", "formula": "C2HN", "face": "Ru(0001)", "about": "Part of a network of reactions for the thermal atomic layer deposition of Ru on itself. The slab was cut from the crystal at rev-vdW-DF2's lattice (a = 2.711, c = 4.276 Å), and is 6.4 Å thick, with its lowest 50% of atoms held. In rev-vdW-DF2's tests of this slab with Cl, CO and an adatom, a finer k-mesh than the energies' moved an energy of adsorption by up to 0.01 eV (0.5%), a wider cell (where the site was the same) by 0.01 eV (0.6%), and more held layers by 0.07 eV (3.3%), where the percentages are of those energies' mean size.", "method": "Plane-wave PAW DFT. rev-vdW-DF2 made the structures and vibrations, from starts that learned potentials proposed, and r²SCAN+rVV10, optB88-vdW and RPBE are single points on those structures. optB88-vdW is close kin to rev-vdW-DF2, so their agreement shows little, and RPBE has no dispersion, so it binds large fragments too weakly. A star marks what is adsorbed. Each fragment is alone in its cell on a clean face, where a film that grows is crowded and rough. Energies are electronic, with no zero-point energy unless they say so. The slab is Ru64, with its lowest 32 atoms held, in a cell of 1.02 nm² by 22.5 Å, with a dipole correction. Its k-mesh is 2×2 shifted for structures and 3×3 shifted for energies, which are extrapolated from a Gaussian smearing of 0.2 eV. Each energy had a search for lower electronic states. rev-vdW-DF2's also tested for a magnet, and the other methods have spin only where it found one. Free molecules and solids were relaxed in rev-vdW-DF2 too, in cells and meshes of their own, and each method has one cutoff for them and the slab. Atoms count as bonded within 1.22 times the sum of their covalent radii plus 0.1 Å, and hollows of different stacking aren't told apart. Wavenumbers are with the slab held still, so by the reduced mass the stretch of a bond to one of its atoms is too low, by up to about half where that atom is much the lighter.", "search": "The learned potential PET-MAD relaxed 112 starts, which were made by docking it at random sites. It then tried 64 changes to the lowest. Another learned potential relaxed 144 more starts. DFT relaxed 2 of the proposed structures.", "known_errors": ["Against 9 binding energies of H, O and small molecules on Ru, Rh and Ir, derived from measurements, the mean absolute error was 0.33 eV (29% of the mean size) in rev-vdW-DF2, 0.49 (43%) in r²SCAN+rVV10, 0.33 (29%) in optB88-vdW and 0.29 (25%) in RPBE. In rev-vdW-DF2, all of them were too strong. RPBE's error is mostly that of NH₃ and two alkanes, which it binds too weakly or not at all. In rev-vdW-DF2, 7 differences between them of over 0.2 eV (0.61 on average) were 25% off, and 100% had the right sign. So rev-vdW-DF2 missed our pass mark (0.2 eV and 25%, with differences under 50% off and 85% right in sign). Trends between faces are barely tested. No measured case had a halogen, a precursor or a large ligand, or was on Mo or a compound.", "A random 75 early fragments were searched again, about three times as hard and from another seed. In rev-vdW-DF2 that found a state over 0.1 eV lower (3% of a mean formation energy) in 6 of them, by at most 0.8 eV. The larger ones among them had had about 50 to 65 starts on PET-MAD, where later ones have 112."], "first_starts_that_became_something_else_on_PET-MAD": {"CCHN*": 1, "CNC* + H*": 1}, "formation_energy_eV": {"reaction": "2 CH4(g) + NH3(g) → CHNC* + 5 H2(g)", "rev-vdW-DF2": 3.01, "r²SCAN+rVV10": 3.3, "optB88-vdW": 3.09, "RPBE": 4.08, "range": "1.07 eV, 32% of their mean size (0.29 eV without RPBE)", "signs": "agree"}, "in_rev-vdW-DF2": {"bonded": "C to 3 Ru; N to 1 Ru; C to 2 Ru", "bonds_to_the_slab_Å": {"C1–Ru(s)": [2.0, 2.01, 2.11], "N2–Ru(s)": [2.21], "C3–Ru(s)": [2.07, 2.23]}, "own_bonds_Å": {"C1–N2": 1.35, "N2–C3": 1.39, "C3–H4": 1.1}, "bader_charge_e": -0.84, "bader_charges_e": {"C1": -0.0, "N2": -1.01, "C3": 0.11, "H4": 0.07}, "work_function_eV": {"clean": 5.3, "with_it": 5.31}, "d_band_centre_of_the_bonded_atoms_when_clean_eV": -1.46, "largest_move_of_a_slab_atom_Å": 0.13, "wavenumbers_cm-1": "193 273 347 401 466 478 570 770 1030 1078 1219 2947", "poses_and_their_eV_above_it_on_the_structures_mesh": [["C to 3 Ru; N to 1 Ru; C to 2 Ru", 0.0], ["C to 3 Ru; N to 1 Ru; C to 2 Ru", 0.29]], "structure_Å": "C1 0.00 0.00 1.25; N2 -1.03 -0.24 2.09; C3 -2.27 0.26 1.72; H4 -3.05 -0.02 2.45; Ru(s) -1.44 -0.95 0.04; Ru(s) 1.38 -0.91 0.10; Ru(s) 0.00 1.59 0.03; Ru(s) -2.71 1.46 0.10"}, "run_times": ["a search for a fragment's poses with the learned potential PET-MAD (68 atoms): 278 s on 16 vCPUs (AMD EPYC).", "relaxations with a learned potential, and not DFT (68 atoms): 13 s on one shared H100.", "rev-vdW-DF2 relaxation of a slab, 3 runs (64 to 68 atoms): 29 to 92 s each on 16 vCPUs (AMD EPYC).", "rev-vdW-DF2 single point on a slab, with a search for lower electronic states, 3 runs (64 to 68 atoms): 16 to 310 s each on 16 vCPUs (AMD EPYC).", "r²SCAN+rVV10 single point on a slab, with a search for lower electronic states, 2 runs (64 to 68 atoms): 130 to 165 s each on 16 vCPUs (AMD EPYC).", "optB88-vdW single point on a slab, with a search for lower electronic states, 2 runs (64 to 68 atoms): 32 to 53 s each on 16 vCPUs (AMD EPYC).", "RPBE single point on a slab, with a search for lower electronic states, 2 runs (64 to 68 atoms): 24 to 38 s each on 16 vCPUs (AMD EPYC).", "rev-vdW-DF2 force constants of an adsorbate by finite differences in the DFT code (68 atoms): 347 s on 16 vCPUs (AMD EPYC)."]}